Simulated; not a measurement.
{"subject": "Diffusion of one N adatom on Os(0001)", "series": ["Adatoms on Os(0001), in which the adatom changes", "N adatoms on metals' close-packed faces, in which the substrate's metal changes"], "substrate": "The cell has Os₆₄ and one adatom, in 10.92 × 10.92 Å at 60°, and is 22.0 Å high. It was cut from the hcp crystal (a = 2.731 Å in r²SCAN+rVV10, and r²SCAN+rVV10's c/a of 1.578), with close-packed rows along x, and its lowest 32 atoms are held. The clean slab was relaxed in each semilocal method, also from one random shake, which found nothing lower by over 0.02 eV. No other reconstruction was tried, whatever the real face does.", "method": {"r²SCAN+rVV10": "Plane-wave PAW in the DFT code, with a cutoff of 570 eV (the middle of a smooth one), 3 × 3 k-points centred on Γ, Gaussian smearing of 0.15 eV extrapolated to zero, and a dipole correction. Sites and saddles were run without spin, unless a test of each found a lower magnetic state. Each site and saddle is converged to 0.03 eV/Å on DFT's own forces, and each saddle's DFT curvature along its path is negative or nearly zero, unless a doubt says otherwise. Forces had an SCF tolerance of 1e-6 eV an atom, which is looser than the default. Each energy had the default, and the program's search for lower electronic states.", "PBEsol": "Converged in the same way at its own lattice constant (-0.1%), with a cutoff of 510 eV. Its points began at r²SCAN+rVV10's, and it had no search of its own for other sites or paths.", "RPBE": "Converged in the same way at its own lattice constant (+1.2%), with a cutoff of 510 eV. Its points began at r²SCAN+rVV10's, and it had no search of its own for other sites or paths.", "search": "The learned potential PET-MAD-S v1.6.0, corrected to this case's 14 r²SCAN+rVV10 points, proposed the structures. From 6 unlike places it found 3 sites and traced 2 paths between sites. Exchange with the surface's atoms isn't covered. Every energy here is DFT's, but which sites a saddle joins, and the stability of each point in other directions, rest on that corrected potential.", "left_out": "The energies have no zero-point or thermal part, and no spin–orbit coupling. The cell is neutral, and the surface has no defects but those named."}, "known_errors": ["Against 87 measured barriers on flat faces, mostly of metals, r²SCAN+rVV10's median error is 26% (0.08 eV), more often too high than too low, which misses our mark of 20%. Between cases that share an adatom or a substrate and differ by over 0.1 eV, it has the right order in 169 of 186 pairs, with a mean error of 47% of the mean difference. The measurements have errors too, and those of different laboratories sometimes differ severalfold. On the 67 that all three have, the median errors are 25% in r²SCAN+rVV10, 26% in PBEsol and 19% in RPBE.", "Against 26 measured adsorption energies of metal atoms, nearly all on metals, r²SCAN+rVV10's median error is 26% (0.53 eV; always guessing the measured median gives 15%), and it binds too strongly in 21. That misses our mark of 10%.", "A harder search from other starts, begun on another potential, was made for 24 random cases of this sort. It changed none of 31 barriers by over 0.03 eV, and 2 more had a value in only one of the searches. Rearranged structures are only met by chance, and it met one over 0.1 eV below the usual search's lowest in 1 of those cases. In one its lowest site was 1.6 eV (20%) higher.", "In 15 random cases on flat metals, two more layers with a finer k-mesh and more vacuum changed barriers by a mean of 0.01 eV (2% of their mean size) and at most 0.03 eV, and adsorption energies by a mean of 0.04 eV (1% or less of their mean size) and at most 0.14 eV. In 1 case the larger cell gave no barrier. In one more the two cells' lowest sites were unlike structures, 2.8 eV apart.", "In 11 random cases on flat metals, a wider cell changed barriers by a mean of 0.01 eV (3% of their mean size) and at most 0.07 eV, and adsorption energies by a mean of 0.04 eV (1% of their mean size) and at most 0.11 eV. In one more the two cells' lowest sites were unlike structures, 1.1 eV apart."], "meanings": "An adsorption energy is from the clean slab and the free atom, and is negative where the atom binds. A barrier for hopping is the highest saddle on the lowest route that was found from the adatom's lowest site to a copy of it, less that site's energy. A structure counts as rearranged, and not as a site, if an atom of the slab has left its place, or if the adatom lies over 2 Å below where it would touch the slab from above (by covalent radii).", "energies_eV": {"barrier for hopping, in the easiest direction": {"r²SCAN+rVV10": 1.039, "PBEsol": 1.025, "RPBE": 0.93}, "adsorption energy": {"r²SCAN+rVV10": -6.024, "PBEsol": -6.725, "RPBE": -5.806}}, "agreement_between_methods": ["The barrier for hopping spans 0.109 eV among these 3 methods, or 11% of their mean size.", "The adsorption energy spans 0.919 eV among these 3 methods, or 15% of their mean size.", "They agree on the sign of each energy that more than one of them gives."], "rates_per_second": {"about": "At 25, 100, 250 and 400 °C, for crossing one copy of that saddle from the site that its barrier counts from, by transition-state theory with no tunnelling or recrossing. Every method takes r²SCAN+rVV10's prefactors, which treat the adatom alone, on a held slab, as a quantum harmonic oscillator. The prefactors haven't been checked against measurements, and an error of 0.1 eV in a barrier changes a rate 49-fold at 25 °C and 5.6-fold at 400 °C.", "hopping, in the easiest direction": {"prefactor": "1.6e13, 1.5e13, 1.4e13, 1.4e13 (from vibrations of 14.8, 14.8 and 17.1 THz at the site, and 15.7 and 17.7 THz across the saddle)", "r²SCAN+rVV10": "4.4e-5, 1.4e-1, 1.4e3, 2.3e5", "PBEsol": "7.7e-5, 2.2e-1, 1.9e3, 3.0e5", "RPBE": "3.1e-3, 4.2e0, 1.6e4, 1.5e6", "fastest_over_slowest": "70, 30, 11, 6.5"}}, "routes_in_r²SCAN+rVV10": {"barrier for hopping, in the easiest direction": "Routes of this height span the whole plane. On the corrected potential one of them has 2 moves, of 1.6 and 1.6 Å, and advances by (-1.4, -2.4) Å."}, "sites_and_saddles_in_r²SCAN+rVV10": {"lowest site": {"place": "an hcp hollow (above an atom of the second layer)", "nearest_neighbours_A": "3 Os at 1.96", "height_over_the_clean_slab's_outermost_atom_A": 1.09, "most_displaced_atom_of_the_slab": "Os, by 0.10 Å", "adatom's_Bader_charge_e": -1.01, "adatom's_Hirshfeld_moment_muB": 0.0, "change_in_the_work_function_eV": 0.01, "atoms_around_the_adatom_A": "N 0.00 0.00 0.00; Os 1.44 -0.83 -1.03; Os 0.00 1.66 -1.03; Os -1.44 -0.83 -1.03; Os 0.00 0.00 -3.22; Os 2.79 1.61 -1.10; Os 0.00 -3.22 -1.10; Os -2.79 1.61 -1.10; Os 2.72 0.00 -3.16; Os 1.37 -2.36 -3.16; Os -1.37 -2.36 -3.16; Os 1.36 2.36 -3.16; Os -2.72 0.00 -3.16; Os -1.36 2.36 -3.16"}, "saddle of the hop": {"energy_over_the_lowest_site_eV": 1.039, "place": "0.2 Å from a bridge", "nearest_neighbours_A": "2 Os at 1.88", "height_over_the_clean_slab's_outermost_atom_A": 1.27, "most_displaced_atom_of_the_slab": "Os, by 0.15 Å", "adatom's_Bader_charge_e": -0.93, "adatom's_Hirshfeld_moment_muB": 0.0, "change_in_the_work_function_eV": 0.05, "adatom's_rough_share_of_the_motion_along_the_path": 0.91, "atoms_around_the_adatom_A": "N 0.00 0.00 0.00; Os -1.46 0.16 -1.17; Os 1.46 0.16 -1.18; Os 0.00 -2.18 -1.23; Os 0.00 2.67 -1.25; Os 0.00 1.01 -3.37; Os -2.76 -2.16 -1.27; Os 2.76 -2.16 -1.27; Os 1.37 -1.35 -3.35; Os -1.37 -1.35 -3.35; Os -2.75 2.60 -1.28; Os 2.75 2.60 -1.28"}, "other site 1": {"energy_over_the_lowest_site_eV": 0.734, "place": "an fcc hollow (above no atom of the second layer)", "nearest_neighbours_A": "3 Os at 1.95", "height_over_the_clean_slab's_outermost_atom_A": 1.08, "most_displaced_atom_of_the_slab": "Os, by 0.15 Å", "adatom's_Bader_charge_e": -1.03, "adatom's_Hirshfeld_moment_muB": 0.0, "change_in_the_work_function_eV": 0.01, "atoms_around_the_adatom_A": "N 0.00 0.00 0.00; Os 1.46 0.84 -0.98; Os 0.00 -1.69 -0.98; Os -1.46 0.84 -0.98; Os 2.79 -1.61 -1.08; Os 0.00 3.22 -1.08; Os -2.79 -1.61 -1.08; Os 1.36 -0.79 -3.16; Os 0.00 1.57 -3.16; Os -1.36 -0.79 -3.16"}}, "clean_surface": {"work_function_eV": {"r²SCAN+rVV10": 5.48, "PBEsol": 5.47, "RPBE": 5.2}, "top_layer's_d_band_centre_from_the_Fermi_level_eV": {"r²SCAN+rVV10": {"Os": -1.7}}}, "free_atom": {"moment_muB": {"r²SCAN+rVV10": 3.0, "PBEsol": 3.0, "RPBE": 3.0}}, "run_times": ["r²SCAN+rVV10 relaxation of a bulk metal in the DFT code (2 atoms): 18 s on 8 vCPUs (AMD EPYC).", "r²SCAN+rVV10 relaxation of a clean slab (64 atoms): 483 s on 16 vCPUs (AMD EPYC).", "search for sites and paths on the learned potential PET-MAD-S v1.6.0 (65 atoms): 82 s on 8 vCPUs (AMD EPYC).", "r²SCAN+rVV10 single points that steer the search in the DFT code (65 atoms): 17 s on one H100.", "search for sites and paths on the learned potential PET-MAD-S v1.6.0, corrected to the DFT points so far, 3 runs (65 atoms): 103 to 170 s each on 8 vCPUs (AMD EPYC).", "r²SCAN+rVV10 points that settle a minimum, and its search for lower states, in the DFT code, 2 runs (65 atoms): 54 to 56 s each on one H100.", "r²SCAN+rVV10 points that settle a saddle, and its search for lower states, in the DFT code (65 atoms): 65 s on one H100.", "r²SCAN+rVV10 single point of a clean slab, with the search for lower states, in the DFT code (64 atoms): 1,715 s on 16 vCPUs (Intel Xeon).", "r²SCAN+rVV10 states of a free atom in the DFT code (1 atoms): 46 s on 8 vCPUs (AMD EPYC).", "r²SCAN+rVV10 single points for the adatom's vibrations in the DFT code, 2 runs (65 atoms): 27 to 31 s each on one H100.", "PBEsol relaxation of a bulk metal in the DFT code (2 atoms): 9 s on 8 vCPUs (AMD EPYC).", "PBEsol relaxation of a clean slab, 2 runs (64 atoms): 23 to 319 s each on 16 vCPUs (AMD EPYC).", "PBEsol single point of a clean slab, with the search for lower states, in the DFT code (64 atoms): 28 s on one H100.", "PBEsol states of a free atom in the DFT code (1 atoms): 15 s on 8 vCPUs (AMD EPYC).", "PBEsol points that settle a minimum, and its search for lower states, in the DFT code (65 atoms): 26 s on one H100.", "PBEsol points that settle a saddle, and its search for lower states, in the DFT code (65 atoms): 42 s on one H100.", "RPBE relaxation of a bulk metal in the DFT code (2 atoms): 9 s on 8 vCPUs (AMD EPYC).", "RPBE relaxation of a clean slab, 2 runs (64 atoms): 32 to 323 s each on 16 vCPUs (AMD EPYC).", "RPBE single point of a clean slab, with the search for lower states, in the DFT code (64 atoms): 40 s on one H100.", "RPBE states of a free atom in the DFT code (1 atoms): 16 s on 8 vCPUs (AMD EPYC).", "RPBE points that settle a minimum, and its search for lower states, in the DFT code (65 atoms): 34 s on one H100.", "RPBE points that settle a saddle, and its search for lower states, in the DFT code (65 atoms): 52 s on one H100."]}